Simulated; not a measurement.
{"formula": "Mn8O13F3", "space_group": "P1", "property": "plasma frequency and Fermi velocity", "method": {"name": "r²SCAN+U (U = 1.7 eV on Mn)", "program": "The DFT code and BoltzTraP2 26.3.1", "known_error": "In our tests on 28 metals, its plasma frequencies missed the measured ones by 13% in the median and were mostly too high, most of all in the magnets Fe and FeSn, at 1.7 and 2.6 times the measured."}, "notes": ["BoltzTraP2 interpolated the bands from 1211 irreducible k-points. The sums over the Fermi surface are at 300 K, without spin–orbit coupling. The plasma frequency is Drude's, unscreened. All electrons are taken to have one mean free path λ, which isn't calculated. Correlations that make electrons heavier are left out.", "These figures depend on the U, and this method can leave a real Mott insulator metallic.", "These are the figures of the magnetic order that is given, and can change much with that order.", "The remaining notes are on the crystal's structure and ground state.", "r²SCAN+U can choose the wrong magnetic order, or give one to a crystal that really has none."], "caution": "Some of these results are doubtful; see the notes after them.", "structure": {"cell": {"a": 4.885, "b": 6.951, "c": 7.07, "alpha": 101.63, "beta": 90.64, "gamma": 90.43}, "sites": [["Mn", "1a", 0, 0, 0], ["Mn", "1a", -0.0001, 0.4811, 0.5156], ["Mn", "1a", 0.4652, 0.3441, 0.1473], ["Mn", "1a", 0.4831, 0.323, 0.6676], ["Mn", "1a", 0.4987, 0.8235, 0.6609], ["Mn", "1a", 0.5192, 0.8469, 0.1482], ["Mn", "1a", 0.9654, 0.4767, 0.0126], ["Mn", "1a", 0.9788, 0.9802, 0.5117], ["O", "1a", 0.1444, 0.4703, 0.2576], ["O", "1a", 0.154, 0.2299, 0.5203], ["O", "1a", 0.1703, 0.9612, 0.7435], ["O", "1a", 0.285, 0.3479, 0.9215], ["O", "1a", 0.3198, 0.5726, 0.6378], ["O", "1a", 0.3301, 0.0856, 0.1398], ["O", "1a", 0.648, 0.5893, 0.1396], ["O", "1a", 0.6642, 0.0716, 0.6329], ["O", "1a", 0.6759, 0.8552, 0.9155], ["O", "1a", 0.7859, 0.2493, 0.0194], ["O", "1a", 0.8159, 0.4664, 0.7528], ["O", "1a", 0.8224, 0.7282, 0.5188], ["O", "1a", 0.8316, 0.9702, 0.2545], ["F", "1a", 0.175, 0.7243, 0.019], ["F", "1a", 0.3108, 0.8485, 0.3892], ["F", "1a", 0.6637, 0.3505, 0.3932]], "relaxed_in": "r²SCAN+U (U = 1.7 eV on Mn)", "starting_structure": "a calculated one from the Materials Project"}, "values": {"plasma_frequency_eV": 0.49, "rms_fermi_velocity_1e5_m_per_s": 1.33, "resistivity_times_mean_free_path_1e-16_ohm_m2": 317, "lowest_plasma_frequency_eV": 0.43, "highest_plasma_frequency_eV": 0.55, "resistivity_times_mean_free_path_along_best_axis_1e-16_ohm_m2": 224, "resistivity_times_mean_free_path_along_worst_axis_1e-16_ohm_m2": 484, "spin_polarisation_of_current_percent": 100}, "ground_state": {"method": "r²SCAN+U", "program": "dft", "energy_above_hull_meV_per_atom": 60, "magnetic_order": "ferromagnetic", "kind_of_order_is_decided_in_this_method": false}, "notes_on_the_results": {"notes": ["The plasma frequency is 0.55 eV at 18° from c, 0.48 at 17° from the normal to the ac plane and 0.43 at 4° from a, with a root mean square of 0.49.", "The resistivity times λ is 224 × 10⁻¹⁶ Ω m² at 12° from c, 341 at 12° from the normal to the ac plane and 484 at 3° from a, with a harmonic mean of 317.", "The mean plasma frequency is 0.49 eV for the majority spin and 0.00 eV for the minority spin, which add in squares. In these sums the two spins have 0.05 and 0.00 states per eV and atom. With one relaxation time, the current's spin polarisation is 100%, in favour of the majority spin.", "In this method it has few carriers, whose number rests on a slight overlap of the bands, so these figures are only rough.", "The remaining notes are on the crystal's structure and ground state.", "The crystal comes out as a metal with its U, which suits insulators: a U favours moments, and an order of charges or orbitals that would open a gap can be missed."]}, "run_times": {"this_property": ["r²SCAN+U single point with band energies, 8 runs (24 atoms, 360 k-points, spin-polarised): from 2.9 min (bands at 225 k-points) to 7.5 min (bands at 403 k-points) on 16 vCPUs (Intel Xeon), summing to 37 min.", "BoltzTraP2, band interpolation and Boltzmann transport, 3 runs (24 atoms, 5 bands): from 2 s (170 irreducible k-points) to 6 s (1,211 irreducible k-points) on 4 vCPUs (AMD EPYC), summing to 10 s.", "Together these used 9.9 vCPU-hours."]}}